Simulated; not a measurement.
{"formula": "Mg2V2O7", "space_group": "P2_1/c", "property": "point defect", "of": {"defect": "interstitial H"}, "method": {"name": "HSE06 supercell at one k-point, with the atoms held where r²SCAN left them after a search in PBEsol, and corrected for its size", "program": "VASP 6.6.1, with our DFT code for the band gap and the permittivities, and pydefect 0.10.1 for the correction"}, "notes": ["Charges from +1 to −1 were calculated, in a supercell of 88 atoms whose images lie 10.5 Å apart. There, at one mean-value k-point, away from Γ, VASP relaxed eleven defect structures with PBEsol, and then, with r²SCAN, the best at each charge that the defect held. A relaxation stops, often at its first step in the second functional, once it is predicted to gain under 4 meV more in the first or 8 meV in the second, and that gain is counted. One that runs out of steps may have up to 50 meV left. The size correction (after Kumagai and Oba) uses a static permittivity of 7.2 to 9.2 by axis.", "Only its likeliest places were calculated, so a lower one may have been missed. Only the nearest neighbours are listed, so longer bonds may be left out.", "In such a compound of V, HSE06's gap may be too wide as well as too narrow, and the levels' depths err with it.", "The remaining notes are on the crystal's structure and ground state.", "In our tests on thirteen oxides of pentavalent V, the gap in r²SCAN was from 13% narrower than the measured one to 30% wider, and more often wider."], "caution": "Some of these results are doubtful; see the notes after them.", "values": {"host_band_gap_eV": 4.78, "stable_charges": [1, 0], "transition_levels": [{"charges": "+1/0", "above_valence_band_eV": 2.47, "below_conduction_band_eV": 2.31}]}, "structure": {"cell": {"a": 6.602, "b": 8.388, "c": 9.457, "beta": 100.71}, "sites": [["Mg", "4e", 0.1469, 0.1215, 0.4637], ["Mg", "4e", 0.3077, 0.1105, 0.1811], ["V", "4e", 0.1931, 0.02, 0.8143], ["V", "4e", 0.3595, 0.7419, 0.0308], ["O", "4e", 0.0288, 0.0781, 0.2472], ["O", "4e", 0.149, 0.6216, 0.9956], ["O", "4e", 0.1718, 0.1309, 0.9598], ["O", "4e", 0.2519, 0.1406, 0.6845], ["O", "4e", 0.3226, 0.6278, 0.652], ["O", "4e", 0.3917, 0.6297, 0.3767], ["O", "4e", 0.4295, 0.1307, 0.399]], "relaxed_in": "r²SCAN", "starting_structure": "a measured one from the Crystallography Open Database"}, "ground_state": {"method": "r²SCAN", "program": "our DFT code", "energy_above_hull_meV_per_atom": 0, "magnetic_order": "none"}, "notes_on_the_results": {"notes": ["VASP then ran HSE06 on two of the defect's structures and on the perfect cell, with the atoms held. Those are the states that were stable in r²SCAN or might become so, and the hybrid hasn't tested any other charge. The valence-band top is the perfect cell's highest level, moved by r²SCAN's step from its k-point to the true top, and the gap of 4.8 eV is HSE06's by our DFT code.", "As the Fermi level rises through the gap, the defect's charge goes from +1 to 0. (+1/0) lies 2.47 eV above the valence-band top and 2.31 eV below the conduction-band bottom. No negative state was found to be stable in the gap.", "Counting from the valence-band top, the study from r²SCAN's energies, in the same gap, has (+1/0) at 2.85 eV.", "At a charge of +1, it has 1 O at 1.04 Å. At a charge of 0, with one unpaired electron and 89% of the atoms' spin on one V, it has 1 O at 0.99 Å.", "At a charge of +1, HSE06 leaves a force of 0.8 eV/Å, net of any in the perfect cell, on an atom, so that state might gain up to some tenths of an eV by relaxing."], "on_the_method": {"known_error": "This sort of defect wasn't checked systematically, but donors' levels deeper than 0.1 eV were 0.3 eV from measured ones on average, and anion vacancies' 0.5 eV."}}, "run_times": {"this_property": ["Our DFT code, r²SCAN single point (44 atoms, 24 k-points): 8 s on 16 vCPUs (AMD EPYC).", "Our DFT code, HSE06 single point with band energies (44 atoms, 12 k-points, bands at 3 k-points): 3.8 min on 16 vCPUs (AMD EPYC).", "Our DFT code, r²SCAN single point with band energies (44 atoms, 36 k-points, bands at 4 k-points): 12 s on 16 vCPUs (AMD EPYC).", "Our DFT code, r²SCAN DFPT Γ-point phonons, permittivity and Born charges with their ground state (44 atoms, 24 k-points, further k-points of its own for the field's response): 3.5 min on 16 vCPUs (AMD EPYC).", "pydefect, finite-size charge corrections, 12 runs: 2 to 3 s each on 4 vCPUs, summing to 27 s.", "Its runs, timed or not, include those on the perfect crystal, and the semilocal search for the defect's structures."]}}